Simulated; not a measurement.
{"property": "migration barrier of a dopant or an impurity", "host": "LaAlO3", "host_structure": "rhombohedral", "guest": "Si", "defect": "interstitial Si", "charge": 0, "unpaired_electrons": 0, "choice_of_charge": "A rough first look in r²SCAN tried the charges +4, +2 and 0. This one was taken as the lowest of those over part of the gap. It needn't be the stable one at a given Fermi level.", "definition": "The highest point of the lowest path that was found on which the guest can travel without end in at least one direction, counted from the defect's lowest form (a form is a relaxed local minimum), at a fixed charge and spin. As for diffusion in equilibrium, the path needn't pass through that form, though a guest that starts there has to get out of it first. The guest may take a host atom's site while that atom stays beside it (within 3.3 Å for the lowest form, unless the path has a lower one, and about 4.7 Å on the way, or 0.3 Å more in the larger cell). It leaves out the energy to form the defect, and any trapping at others.", "method": "Plane-wave PAW DFT in our DFT code, on the host's r²SCAN lattice, with the supercell fixed and all atoms free. Forms were relaxed from many starts and joined by climbing-image elastic bands, in r²SCAN at 420 eV, in 80 sites with one mean-value k-point. The search then went on from its low forms and hops in 270 sites with the Γ point. In all it took 121 relaxations and 131 bands in r²SCAN. r²SCAN's barrier is from single points on the deciding structures, at 520 eV with one mean-value k-point. HSE06's adds to each of those the change from r²SCAN to HSE06 in the 80-site cell, where both relaxed the forms and the bands. HSE06 had no search of its own. The barrier has no spin polarisation. Single points at 420 eV, with the searches' k-points, then tested the lowest form and the highest saddle against r²SCAN's triplet and, if that lay under 2.5 eV above, against a start with opposite spins. Warnings about magnetism can come from those. There is no zero-point, thermal, spin–orbit or added dispersion term.", "known_errors": "Against measured barriers of interstitials, r²SCAN missed 13 in covalent semiconductors, mostly silicon, by 0.11 eV on average (at worst 0.75 too low); 5 of H, Li and He in TiO₂, SnO₂ and In₂O₃ by 0.42 eV on average (at worst 1.15 too low); and 10 loosely measured ones, most in nitrides, by 0.43 eV on average (at worst 1.15 too low). HSE06 did about as well. None was of a halogen or in HfO₂, ZrO₂ or Al₂O₃, and a measured barrier can include trapping or be along a harder direction. The search can miss a lower form or path. A second one, with other random starts and twice the effort, moved 3 of 97 barriers by over 0.1 eV. VASP, on the same structures, came within 0.02 eV of 18 r²SCAN barriers of closed-shell defects in hosts with a gap, on average, and 0.11 at worst.", "doubts": ["Some of these results are doubtful; see the notes after them."], "migration_barrier_eV": {"r2SCAN": 1.35, "HSE06": 1.2}, "r2SCAN_barrier_is_for_travel": "in all three dimensions, to within about 0.05 eV", "directions": {"about": "These are r²SCAN's as relaxed, and those by extent count from form A. Directions and planes are in the conventional cell, and stand for their equivalents, which together may span more dimensions than one path does. All but the lowest had a lighter search, and so are upper bounds.", "r2SCAN_barriers_by_extent_of_travel_eV": {"within the (0 0 1) plane": 1.32, "in all three dimensions": 1.32}}, "path": {"about": "Structures and energies here are r²SCAN's as relaxed, before the final single points, and energies count from form A. A letter stands for all of a form's copies by symmetry, and a hop may be taken either way. Up to five of the lowest forms are listed, with those on the path. Other atoms than those named may lie well off their sites.", "forms": {"A": {"r2SCAN_energy_eV": 0.0, "is": "Si between the sites. Nearest to the guest are 4 O at 1.94 to 2.01 Å."}, "B": {"r2SCAN_energy_eV": 0.39, "is": "Si 0.4 Å from a site of O, with a displaced O atom 1.6 Å from it. Nearest to the guest are 2 O at 1.63 to 1.72 Å."}, "C": {"r2SCAN_energy_eV": 0.42, "is": "Si 0.4 Å from a site of O, with a displaced O atom 1.6 Å from it. Nearest to the guest are 2 O at 1.63 to 1.72 Å."}, "D": {"r2SCAN_energy_eV": 0.54, "is": "Si 0.9 Å from a site of O. Nearest to the guest are 2 O at 1.66 to 1.78 Å."}, "E": {"r2SCAN_energy_eV": 0.56, "is": "Si 0.8 Å from a site of O, with a displaced O atom 1.6 Å from it. Nearest to the guest are 2 O at 1.65 to 1.78 Å."}, "F": {"r2SCAN_energy_eV": 0.56, "is": "Si 0.8 Å from a site of O, with a displaced O atom 1.6 Å from it. Nearest to the guest are 2 O at 1.65 to 1.78 Å."}}, "hops": [{"hop": 1, "between": ["A", "E"], "largest_moves": "Si by 1.6 Å", "r2SCAN_energies_along_it_eV": [0.0, 0.05, 0.43, 1.27, 0.56]}, {"hop": 2, "between": ["E", "F"], "largest_moves": "O by 1.3 Å", "r2SCAN_energies_along_it_eV": [0.56, 0.59, 0.66, 1.32, 0.99, 0.73, 0.58, 0.56], "is_the_highest": true}, {"hop": 3, "between": ["A", "F"], "largest_moves": "Si by 1.6 Å", "r2SCAN_energies_along_it_eV": [0.0, 0.06, 0.65, 1.27, 0.56]}], "a_sequence_of_hops_that_repeats": [1, 2, 3, 3, 2, 1], "at_the_highest_saddle": "Nearest to the guest are 3 O at 1.82 to 1.88 Å and 1 Al at 2.11 Å."}, "r2SCAN_as_relaxed_by_sites_in_the_supercell_eV": {"80": 1.65, "270": 1.32, "80, for the larger cell's form and saddle": 1.67}, "structures": {"about": "The cells are the host's r²SCAN ones. The atoms are those within 4.5 Å of the guest, in Å from it, as r²SCAN relaxed them. The saddle needn't lie beside the lowest form.", "space_group": "R-3c (167)", "conventional_cell_ang": [[5.368, 0.0, 0.0], [-2.684, 4.649, 0.0], [0.0, 0.0, 13.11]], "supercell_ang": [[-8.052, -4.649, 13.11], [-8.052, 4.649, -13.11], [0.0, -9.297, -13.11]], "lowest_form": ["Si 0.00 0.00 0.00", "O -1.47 -0.73 1.03", "O -0.09 -1.53 -1.22", "O 0.12 1.55 1.21", "O 1.52 0.76 -1.07", "La -1.80 1.06 -1.49", "La 1.84 -1.03 1.47", "Al -1.35 -2.36 -0.01", "Al -1.35 0.80 2.22", "Al 1.38 -0.77 -2.23", "Al 1.38 2.37 -0.01", "O 0.11 -2.98 1.10", "O -0.08 3.00 -1.12", "O -0.06 -0.15 3.31", "O -2.62 1.73 1.09", "O 0.08 0.17 -3.32", "O 2.64 -1.70 -1.10", "O -2.79 -1.68 -1.12", "O 2.82 1.70 1.11", "La -1.31 -2.31 3.27", "La 1.36 -3.85 -1.09", "La -4.02 -0.75 1.07", "O -2.75 0.08 3.21", "La -1.32 3.88 1.07", "O -2.58 -3.15 1.14", "O -1.24 -3.91 -1.04", "La -1.34 -2.30 -3.30", "O -1.23 2.28 3.35", "O 1.26 -2.26 -3.36", "La 1.34 2.33 -3.28", "La 1.37 2.32 3.28", "O 1.27 3.93 1.02", "La 4.05 0.77 -1.09", "O 2.79 -0.06 -3.24", "O 2.61 3.19 -1.16", "O -4.11 0.73 -1.03", "O -2.68 -0.11 -3.37", "O 2.71 0.13 3.36", "O 4.15 -0.71 1.01", "O 1.47 -2.42 3.43", "O 2.85 -3.22 1.16", "O -2.82 3.25 -1.17", "O -1.44 2.44 -3.44"], "highest_saddle": ["Si 0.00 0.00 0.00", "O 1.28 0.87 0.96", "O -0.66 -1.21 1.24", "O -0.13 0.24 -1.86", "Al 1.56 -1.36 -0.44", "La -2.14 0.81 1.17", "La 0.94 2.40 -1.31", "O 2.70 -0.46 -1.36", "O 0.87 -2.69 -1.25", "Al -1.75 0.79 -2.44", "O 2.28 -1.91 1.01", "O -2.92 -0.21 -1.23", "O -0.48 3.01 0.98", "La -1.71 -2.38 -1.31", "Al 0.93 2.32 2.03", "O -1.88 2.31 -1.31", "La 0.96 -0.83 3.10", "O -0.34 1.32 3.11", "Al -1.80 -2.35 2.07", "O -3.26 -1.67 1.04", "La 0.99 -0.86 -3.59", "La 3.71 0.72 0.91", "O -2.05 -0.88 3.32", "O -1.66 -0.80 -3.57", "O 2.22 3.29 0.96", "O -0.63 1.77 -3.70", "Al -1.74 3.80 -0.18", "O -1.55 -3.81 0.80", "O 2.38 1.63 3.11", "O 2.17 1.36 -3.39", "O 3.49 2.16 -1.19", "La 0.95 -4.06 0.96", "O -0.29 -3.06 3.06", "Al 3.71 0.68 -2.41"]}, "notes_on_the_results": {"doubts": ["r²SCAN's barrier changed by -0.34 eV from the smaller supercell to the larger, so it may not be converged in the cell's size."]}, "warnings_in_any_run_including_those_set_aside": {"cutoff_below_recommended": "The cutoff of 420 eV is below the recommended 500 eV.", "changed_spin": "The magnetic moment of an atom or the cell changed by 0.1 Bohr magnetons between two SCF runs.", "neb_end_point": "The last end point is at least 0.549 eV higher than another geometry on the same side of the energy maximum, so the barrier from this end point is underestimated.", "lost_moment": "An atom or the cell lost its initial magnetic moment."}, "run_times": ["a first look at one charge, with several r²SCAN relaxations side by side, in our DFT code (81 atoms): 223 s on 16 vCPUs (AMD EPYC).", "a stretch of the search, which is many r²SCAN relaxations and elastic bands, in our DFT code, 6 runs (81 to 271 atoms): 5,092 to 7,339 s each on 16 vCPUs (AMD EPYC).", "r²SCAN single point, in our DFT code, 2 runs (81 atoms): 19 to 21 s each on 16 vCPUs (AMD EPYC).", "r²SCAN single point, at the higher cutoff and on the finer mesh, in our DFT code, 6 runs (271 atoms): 80 to 127 s each on 16 vCPUs (AMD EPYC).", "relaxations in r²SCAN and then in HSE06, in our DFT code (81 atoms): 97 s on 16 vCPUs (AMD EPYC).", "elastic bands in r²SCAN and then in HSE06, with their ends' relaxations, in our DFT code, 5 runs (81 atoms): 511 to 755 s each on 16 vCPUs (AMD EPYC).", "HSE06 single point, in our DFT code (81 atoms): 59 s on 16 vCPUs (AMD EPYC).", "r²SCAN single points that test a closed shell against spin-polarised states, in our DFT code (271 atoms): 401 s on 16 vCPUs (AMD EPYC).", "r²SCAN and HSE06 single points that test a closed shell against spin-polarised states, in our DFT code, 2 runs (81 atoms): 303 to 366 s each on 16 vCPUs (AMD EPYC)."]}